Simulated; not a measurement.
{"material": "amorphous Si₄₇Te₅₃", "family": "infrared chalcogenide glasses", "design": {"base": "Te", "second": "Si", "second_percent": 47, "third": null, "third_percent": 0, "fourth": null, "fourth_percent": 0}, "nominal_atomic_percent": {"Si": 47.0, "Te": 53.0}, "method": "One cell of this glass, which learned potentials quenched from the melt and DFT then relaxed. One cell's values scatter about the glass's. The melts were cooled under a load, which was chosen to bring six trial glasses near their measured densities. So fast a quench leaves more disorder than a real glass has, and the composition may really crystallise or unmix. VASP then calculated the cells in r²SCAN+rVV10 at one k-point, without spin. A learned potential proposes how the ions follow a strain or a field, and directions in which it slides are pinned. That can leave one cell's modulus a fifth too high. The moduli are Voigt's averages, an upper bound. Neighbours are counted within 0.4 Å of the sum of their covalent radii but not across four-membered rings, and their means are over the atoms. The mean bond length averages each kind of bond's median. The formation energy is from the elements' crystals and molecules, with no correction. The electrons' responses are plain r²SCAN's. The spectrum is of independent electrons on a finer mesh, with the empty bands raised by HSE06's shift. Tauc's line is fitted where α is 100,000 to 400,000 per cm. The index is at 1550 nm, from that spectrum alone. The index leaves out the defects' absorption, below the Tauc gap or under 0.25 eV in r²SCAN. A nearly gapless cell's index can be a fifth from the others'.", "check_against_measurements": {"summary": "Against measurements on chalcogenide films and glasses, this method's mean error, and its root-mean-square error in a change, were: density 3% low and 4% (32 cases, and 1 with no value); Young's modulus 14% low and 20% (32 cases); index 7% high and 11% (18 cases); dielectric constant κ 4% high and 24% (8 cases, and 2 with no value); Tauc gap 22% low and 29% (27 cases). Over amorphous materials of all sorts, they were 1% high and 2% for 50 bond lengths, and 1% high and 13% for 53 coordination numbers. Between like materials the Tauc gap did no better than predicting no change. There were too few cases to judge dielectric constant κ. No formation energy or thermal conductivity was compared.", "properties": {"density": {"bar": "met", "least_change_taken_as_resolved": "10%"}, "Young's modulus": {"bar": "missed, with an error in a change of 20%, against a bar of 13% and 44% for predicting no change", "least_change_taken_as_resolved": "22%"}, "refractive index": {"bar": "missed, with an error in a change of 11%, against a bar of 3.5% and 22% for predicting no change", "least_change_taken_as_resolved": "13%"}, "mean bond length": {"bar": "missed, with an error in a change of 2.7% among films, against a bar of 2% and 22% for predicting no change", "least_change_taken_as_resolved": "4%"}, "mean coordination number": {"bar": "missed, with an error in a change of 13% (15% among films), against a bar of 10% and 69% for predicting no change", "least_change_taken_as_resolved": "17%"}}, "failed": {"Tauc gap, between like materials": "an error in a change of 29%, against a bar of 9% and 24% for predicting no change"}}, "atoms_in_the_cell": {"Si": 47, "Te": 53}, "density_g_per_cm3": 4.248, "youngs_modulus_gpa": 30.457, "mean_coordination": 2.94, "mean_bond_length_angstrom": 2.494, "formation_energy_ev_per_atom": 0.044, "bulk_modulus_gpa": 22.718, "shear_modulus_gpa": 11.929, "failures": [], "structure_from_the_learned_potential": {"cubic_cell_side_angstrom": 14.706, "positions_angstrom": {"Si": [[11.759, 9.093, 7.963], [11.968, 0.914, 12.119], [12.218, 2.754, 10.619], [7.801, 13.767, 1.246], [2.653, 9.704, 11.272], [13.673, 3.67, 14.003], [3.889, 9.216, 4.199], [10.682, 5.094, 7.74], [13.878, 11.184, 1.81], [5.908, 1.296, 5.471], [6.189, 8.106, 0.835], [10.128, 5.026, 12.865], [7.319, 8.783, 5.192], [6.292, 11.623, 12.891], [4.441, 1.549, 3.614], [3.324, 2.393, 11.365], [3.165, 0.397, 7.865], [7.928, 11.713, 14.664], [0.77, 10.012, 6.715], [10.649, 13.662, 7.652], [10.082, 3.788, 10.888], [9.689, 0.359, 12.533], [1.931, 4.118, 10.645], [13.639, 4.649, 2.911], [11.19, 12.726, 9.821], [8.204, 0.811, 5.205], [5.506, 7.984, 13.323], [9.311, 0.905, 7.465], [0.621, 8.064, 3.248], [4.132, 8.738, 1.908], [9.676, 9.648, 6.996], [11.87, 5.105, 14.352], [2.91, 6.155, 11.44], [7.875, 5.421, 13.323], [10.886, 2.728, 7.314], [4.463, 10.053, 12.918], [3.158, 2.568, 6.961], [8.548, 2.084, 11.477], [1.623, 9.832, 4.503], [6.845, 3.282, 12.78], [5.506, 2.29, 14.645], [1.846, 11.621, 8.081], [9.471, 12.93, 11.473], [3.235, 8.865, 9.174], [11.009, 3.238, 5.043], [12.166, 13.066, 14.444], [5.749, 0.004, 0.563]], "Te": [[1.197, 13.784, 6.978], [13.181, 13.699, 11.056], [7.583, 8.406, 7.696], [10.447, 5.713, 5.323], [8.256, 13.334, 3.776], [8.725, 5.295, 9.303], [7.585, 0.93, 9.39], [1.538, 4.136, 8.123], [9.019, 2.597, 3.657], [9.682, 9.301, 4.494], [14.304, 11.629, 14.09], [14.123, 4.417, 11.517], [1.26, 7.882, 7.915], [14.684, 6.084, 4.697], [4.26, 10.795, 7.963], [12.111, 14.117, 5.759], [6.484, 6.573, 4.335], [11.579, 7.124, 12.877], [4.052, 7.077, 5.555], [5.502, 3.459, 6.753], [0.646, 4.175, 1.081], [13.27, 1.198, 14.257], [5.853, 10.741, 4.564], [1.005, 11.989, 3.386], [12.506, 6.703, 8.633], [2.216, 7.197, 1.453], [13.161, 8.812, 2.221], [13.035, 10.375, 6.197], [8.75, 11.989, 7.36], [7.525, 5.93, 1.079], [11.71, 10.224, 10.201], [5.245, 14.028, 6.91], [10.217, 11.421, 13.431], [3.706, 10.861, 0.518], [8.185, 9.59, 1.276], [5.323, 3.477, 2.193], [7.458, 11.616, 10.656], [5.166, 13.881, 12.974], [1.15, 11.575, 10.536], [9.591, 0.629, 0.361], [2.772, 0.184, 10.352], [2.212, 2.242, 4.633], [3.053, 2.191, 13.839], [4.201, 5.811, 13.602], [13.214, 2.476, 4.104], [4.576, 6.822, 9.616], [5.428, 3.542, 10.668], [12.909, 1.726, 8.408], [3.965, 14.183, 2.275], [11.881, 12.623, 2.252], [11.395, 5.5, 2.052], [1.141, 7.855, 12.082], [7.576, 7.552, 11.984]]}}, "structure_relaxed_by_dft": {"cubic_cell_side_angstrom": 14.674, "positions_angstrom": {"Si": [[11.724, 9.063, 7.946], [11.962, 0.958, 12.054], [12.175, 2.789, 10.529], [7.831, 13.796, 1.244], [2.728, 9.71, 11.276], [13.689, 3.647, 13.974], [3.881, 9.221, 4.198], [10.626, 5.086, 7.73], [13.815, 11.1, 1.762], [5.914, 1.28, 5.468], [6.163, 8.098, 0.883], [10.119, 5.029, 12.808], [7.286, 8.809, 5.165], [6.326, 11.597, 12.876], [4.459, 1.55, 3.618], [3.28, 2.377, 11.306], [3.151, 0.388, 7.891], [7.923, 11.701, 14.67], [0.771, 9.991, 6.679], [10.633, 13.665, 7.659], [10.014, 3.774, 10.845], [9.692, 0.368, 12.507], [1.841, 4.085, 10.616], [13.604, 4.639, 2.915], [11.209, 12.719, 9.796], [8.195, 0.794, 5.21], [5.489, 7.947, 13.346], [9.28, 0.909, 7.481], [0.635, 8.024, 3.265], [4.103, 8.752, 1.913], [9.638, 9.628, 6.987], [11.859, 5.056, 14.295], [2.886, 6.117, 11.405], [7.869, 5.376, 13.353], [10.829, 2.733, 7.265], [4.501, 10.036, 12.927], [3.153, 2.557, 7.003], [8.505, 2.052, 11.449], [1.622, 9.81, 4.493], [6.834, 3.257, 12.756], [5.494, 2.287, 14.608], [1.838, 11.591, 8.041], [9.473, 12.915, 11.435], [3.231, 8.847, 9.179], [10.954, 3.284, 5.005], [12.168, 13.042, 14.377], [5.773, 0.031, 0.589]], "Te": [[1.182, 13.76, 6.952], [13.208, 13.717, 10.993], [7.508, 8.467, 7.688], [10.474, 5.782, 5.325], [8.294, 13.299, 3.734], [8.634, 5.228, 9.252], [7.542, 0.863, 9.388], [1.438, 4.085, 8.093], [8.907, 2.66, 3.671], [9.663, 9.311, 4.481], [14.248, 11.5, 13.999], [14.06, 4.51, 11.473], [1.226, 7.884, 7.938], [14.655, 6.048, 4.722], [4.249, 10.772, 7.937], [12.043, 14.234, 5.726], [6.52, 6.544, 4.378], [11.571, 7.116, 12.865], [4.06, 7.086, 5.566], [5.514, 3.423, 6.778], [0.662, 4.117, 1.129], [13.289, 1.171, 14.184], [5.838, 10.779, 4.484], [0.971, 11.931, 3.328], [12.436, 6.686, 8.7], [2.239, 7.15, 1.479], [13.143, 8.72, 2.191], [13.001, 10.269, 6.121], [8.755, 11.991, 7.304], [7.516, 5.938, 1.136], [11.758, 10.218, 10.176], [5.201, 13.974, 6.882], [10.185, 11.386, 13.389], [3.631, 10.86, 0.513], [8.21, 9.53, 1.244], [5.232, 3.504, 2.166], [7.444, 11.61, 10.623], [5.318, 13.9, 12.926], [1.128, 11.496, 10.488], [9.624, 0.714, 0.363], [2.796, 0.113, 10.372], [2.222, 2.171, 4.671], [3.041, 2.168, 13.785], [4.184, 5.772, 13.581], [13.163, 2.463, 4.105], [4.538, 6.754, 9.565], [5.393, 3.56, 10.668], [12.844, 1.683, 8.337], [3.953, 14.159, 2.273], [11.85, 12.575, 2.227], [11.348, 5.41, 2.016], [1.173, 7.88, 12.075], [7.537, 7.49, 11.982]]}}, "run_times": ["melt and quench on a learned NEP in LAMMPS, and an anneal on PET-MAD-S 1.6, 6 runs (100 atoms): 819 to 846 s each on 4 vCPUs (AMD EPYC).", "r²SCAN+rVV10 relaxation in VASP, 6 runs (100 atoms): 345 to 950 s each on 16 vCPUs (AMD EPYC, Intel Xeon).", "r²SCAN response to a field in VASP, 4 runs (100 atoms): 1,319 to 2,575 s each on 16 vCPUs (AMD EPYC).", "r²SCAN+rVV10 force constants in VASP, 4 runs (100 atoms): 460 to 742 s each on 16 vCPUs (AMD EPYC).", "r²SCAN+rVV10 elastic constants in VASP, 6 runs (100 atoms): 591 to 1,138 s each on 16 vCPUs (AMD EPYC).", "HSE06 levels in VASP, 4 runs (100 atoms): 125 to 269 s each on 16 vCPUs (AMD EPYC, Intel Xeon).", "r²SCAN optical spectrum in VASP, 4 runs (100 atoms): 526 to 951 s each on 16 vCPUs (AMD EPYC, Intel Xeon)."]}